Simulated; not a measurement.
{"formula": "Cd2Sn2Sb3P", "space_group": "C2", "property": "surface energy and work function", "of": {"face": "(1 1 0)", "terminations": ["Cd, with Sb at 0.51 Å beneath it as cut", "Sb, with Sn at 0.81 Å beneath it as cut"]}, "method": {"name": "r²SCAN+rVV10 on a slab", "program": "dft", "known_error": "In our r²SCAN tests, work functions were 0.2 eV too low on average and up to 0.7 (37 faces of 16 crystals), and five elements' mean surface energies within 21% of measurement; compounds' are untested."}, "notes": ["The surface stress is rough: in our test on one face of a metal, it went from 0.8 to 1.9 N/m with the mesh and the thickness.", "The cut breaks 6.7 Cd–Sb (2.80 to 2.84 Å) and 2.2 Sn–Sb (2.81 Å) bonds per nm², for the two new faces together.", "The slab's two sides differ, so its energy and stress are their means, and any pair of numbers is in the order of the terminations.", "The slab is bare and stoichiometric. A learned potential (PET-OMat) chose its cut and starting positions, from which r²SCAN+rVV10 relaxed it, with its middle held. A reconstruction may have been missed, and no other thickness was tried.", "The values leave out spin–orbit coupling."], "caution": "The crystal's structure or ground state is in some doubt; see the notes after the results.", "structure": {"cell": {"a": 13.976, "b": 6.402, "c": 6.34, "beta": 116.14}, "sites": [["Cd", "4c", 0.1145, 0, 0.841], ["Sn", "4c", 0.121, 0.4638, 0.3845], ["Sb", "2a", 0, 0.7268, 0], ["Sb", "4c", 0.2497, 0.7253, 0.758], ["P", "2b", 0, 0.2407, 0.5]], "relaxed_in": "r²SCAN+rVV10", "starting_structure": "a calculated one from the Open Quantum Materials Database", "slab": {"atoms": 24, "thickness_A": 17.1, "surface_cell": {"a": 6.34, "b": 7.69, "gamma": 113.6}}}, "values": {"mean_surface_energy_J_per_m2": 0.61, "work_function_eV": [3.45, 4.87], "mean_tensile_surface_stress_averaged_over_directions_N_per_m": 0.4, "outer_atoms_move_out_from_slab_middle_A": [{"Cd": -0.8}, {"Sb": -0.35}]}, "ground_state": {"method": "r²SCAN+rVV10", "program": "dft", "energy_above_hull_meV_per_atom": 17, "magnetic_order": "none"}, "notes_on_the_results": {"notes": ["Relaxing forms new Sb–Sb bonds of 2.94 Å.", "Another cut of this face gives 0.62 J/m², as the mean of its two sides.", "The remaining notes are on the crystal's structure and ground state.", "In r²SCAN+rVV10, a gap as narrow as this crystal's is often half the real one, or less."]}, "run_times": {"this_property": ["The learned potential PET-OMat, first guess at the structure, which DFT may not use (8 atoms): 13 s on 4 vCPUs (Intel Xeon).", "The learned potential PET-OMat, screening and relaxations of candidate slabs, 4 runs (at most 112 atoms): from 48 s (1 face) to 7.3 min (15 faces) on 16 vCPUs, summing to 9.8 min.", "r²SCAN+rVV10 relaxation in a fixed cell, 6 runs (cell with vacuum): from 80 s (32 atoms, 18 k-points, 5 steps) to 9.0 min (48 atoms, 18 k-points, 16 steps) on 16 vCPUs (AMD EPYC), summing to 22 min.", "r²SCAN+rVV10 single point, 9 runs: from 62 s (8 atoms, 864 k-points) to 3.4 min (48 atoms, 36 k-points, cell with vacuum) on 16 vCPUs, summing to 16 min.", "r²SCAN+rVV10 single point (8 atoms, 864 k-points): 2.8 min on 4 vCPUs (Intel Xeon 6975P-C).", "r²SCAN+rVV10 single point with band energies, 2 runs (bands at 14 k-points, cell with vacuum): 99 s (32 atoms, 45 k-points) and 3.8 min (48 atoms, 36 k-points) on 16 vCPUs (AMD EPYC).", "Together these used 14 vCPU-hours.", "These runs were for 6 cuts of its faces together."]}}